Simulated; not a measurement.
{"formula": "AuSn4Se2S", "space_group": "P2/m", "property": "Mössbauer parameters", "of": {"nucleus": "197Au"}, "method": {"name": "r²SCAN+rVV10", "program": "dft", "known_error": "Those of linear gold(I) were 11 to 38% too small, and those of square-planar gold(III) up to 1.9 mm/s off, most of all where the measured one is near zero."}, "notes": ["Spin–orbit coupling is left out, which can move the gradients at and beside Au and Sn. In our tests it moved some heavy elements' by next to nothing, and Bi's in Bi₂Se₃ by over half.", "The line was fitted to shifts from −1.47 to +2.45 mm/s, so one outside that range may be further off."], "structure": {"cell": {"a": 7.141, "b": 3.993, "c": 7.195, "beta": 107.92}, "sites": [["Au", "1a", 0, 0, 0], ["Sn", "2m", 0.234, 0, 0.7513], ["Sn", "2n", 0.2311, 0.5, 0.2411], ["Se", "1e", 0.5, 0.5, 0], ["Se", "1g", 0.5, 0, 0.5], ["S", "1f", 0, 0.5, 0.5]], "relaxed_in": "r²SCAN+rVV10", "starting_structure": "a calculated one from the Alexandria database"}, "values": {"sites": {"Au": {"isomer_shift_mm_per_s": null, "quadrupole_splitting_mm_per_s": -1.49, "Vzz_1e21_V_per_m2": -13.1, "asymmetry": 0.69, "Vzz_axis": "at 59° to its shortest bond (to Sn)"}}}, "ground_state": {"method": "r²SCAN+rVV10", "program": "dft", "energy_above_hull_meV_per_atom": 77, "magnetic_order": "none"}, "notes_on_the_results": {"notes": ["The parameters are for atoms at rest. Velocities are for the γ ray of 77.3 keV. The splitting has the sign of eQVzz, for the ground level's tabulated quadrupole moment Q of +547 mb (Stone, IAEA, INDC(NDS)-0833, 2021).", "At Au the isomer shift comes out as +5.02 mm/s.", "At Au, a coarser mesh of k-points changes the quadrupole splitting by 0.07 mm/s.", "By Löwdin's projections in the DFT code, Au's d orbitals hold 9.61 electrons, and dxy + dx²−y² − (dxz + dyz)/2 − dz² is +0.02, with z along the axis of Vzz. These counts move charge from anions to cations, so they compare only between sites with like neighbours, and to about 0.03 electron. A positive imbalance makes Vzz more positive, but uneven p orbitals, which aren't counted, often outweigh it.", "The isomer shift is against a source in Pt, from the density at the nucleus by a straight line that is fitted to the measured shifts of 12 sites. It misses those by nearly a fifth of their range, so the shift isn't given as a value."]}, "run_times": {"this_property": ["r²SCAN+rVV10 single point with electric field gradients (8 atoms, 2,160 k-points): 67 s on 16 vCPUs (Intel Xeon).", "r²SCAN+rVV10 single point with electric field gradients on a coarser k-mesh as a check (8 atoms, 972 k-points): 76 s on 4 vCPUs (Intel Xeon).", "r²SCAN+rVV10 single point (8 atoms, 420 k-points): 16 s on 16 vCPUs (AMD EPYC).", "Together these used 27 vCPU-minutes."]}}